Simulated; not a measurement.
{"formula": "CoRhF6", "space_group": "C2", "property": "magnetic ordering temperature, exchange couplings and magnons", "method": {"name": "r²SCAN+U (U = 2.3 eV on Co) fit to collinear orders' energies, with a classical Monte Carlo", "program": "The DFT code and UppASD 6.0.2", "known_error": "On oxides and fluorides with a U it was mostly too low, and came within a quarter of the measured ordering temperature for 7 of 9 in our first test but only 1 of 11 in a second, where it gave 0.1 to 2 times the measured one, and it was far too high for a ferromagnetic iodide."}, "notes": ["These values belong to the calculated collinear order, which may well not be the real one, and another order would have others.", "The couplings are from the energies of collinear orders, with the relaxed crystal held. 23 runs were made, in cells of up to 32 atoms. The k-meshes have 54 to 108 points.", "The Curie–Weiss temperature is much rougher than an ordering temperature, and can have the wrong sign where couplings compete.", "A coupling's neighbours are the number of such pairs that an atom of its first site has, on average.", "With a U the couplings and magnons may still be too strong. Classical spins order too low, which can hide that in the temperature.", "The remaining notes are on the crystal's structure and ground state.", "The crystal's structure is within 0.1 Å of space group P312.", "r²SCAN+U can choose the wrong magnetic order, or give one to a crystal that really has none.", "With a U, an order of the d orbitals can distort a crystal far more than it really does."], "caution": "Some of these results are doubtful; see the notes after them.", "structure": {"cell": {"a": 4.835, "b": 8.394, "c": 4.635, "beta": 90.15}, "sites": [["Co", "2a", 0, 0, 0], ["Rh", "2b", 0, 0.6669, 0.5], ["F", "4c", 0.1551, 0.829, 0.2585], ["F", "4c", 0.1587, 0.508, 0.2545], ["F", "4c", 0.1741, 0.167, 0.2508]], "relaxed_in": "r²SCAN+U (U = 2.3 eV on Co)", "starting_structure": "a calculated one from the Alexandria database"}, "values": {"curie_temperature_K": null, "mean_field_temperature_K": 118, "curie_weiss_temperature_K": 59, "model_keeps_the_order": null, "magnon_bandwidth_meV": null, "mean_spins_with_what_they_induce_μB": {"Co": 3.0, "Rh": 1.0}, "chief_couplings": [{"pair": "Co–Rh", "distance_Å": 3.63, "neighbours": 2, "J_meV": 12.7}, {"pair": "Co–Rh", "distance_Å": 3.63, "neighbours": 2, "J_meV": 2.8}, {"pair": "Co–Rh", "distance_Å": 3.63, "neighbours": 2, "J_meV": 2.3}, {"pair": "Co–Co", "distance_Å": 4.84, "neighbours": 4, "J_meV": -0.8}, {"pair": "Co–Co", "distance_Å": 6.69, "neighbours": 2, "J_meV": -1.6}, {"pair": "Rh–Rh", "distance_Å": 6.7, "neighbours": 4, "J_meV": -0.9}]}, "ground_state": {"method": "r²SCAN+U", "program": "dft", "energy_above_hull_meV_per_atom": 10, "magnetic_order": "ferromagnetic"}, "notes_on_the_results": {"notes": ["They are fitted to E = −Σ J e·e over pairs of unit vectors, so a positive J favours parallel spins. There are 15 couplings, out to 6.7 Å, which take in those of longer bonds. Of the couplings, 9 are too small to tell from none, and taken as none. The fit has no separate term for 5 bonds within that reach, the shortest at 6.05 Å, so their couplings are either missing or taken in by others. The fit misses the energies by 0.81 meV per spin, where those energies span 35 meV per spin. With only 7 of the couplings it misses by 1.5, so the others may be standing in for something else, and the results are rough.", "All of one atom's couplings add up to: Co +29.2, Rh +31.7 meV.", "Cooled in UppASD, the model ends in a spiral with a period of about 25 Å, 0.12 meV per spin below this order. That gain is 0.8% of the cooled state's energy. In that state the Co–Rh pairs at 3.63 Å that are parallel in this order have a mean cosine of +0.88, and the Co–Co pairs at 6.69 Å that are parallel in this order have a mean cosine of +0.08. The gain is under twice what the fit misses its own energies by, so it doesn't show which state is really lower.", "In a classical Monte Carlo (UppASD) the cooled state orders at 48 K, against 118 K in mean field. Since that state isn't the collinear order that was calculated, only the mean-field figure, which is nearly the same for both, is given as a value.", "With the same couplings, quantum spins that all had one S would have mean-field and Curie–Weiss temperatures (S + 1)/S times as large as these classical ones. But the model's moments differ in size, and if the real spins do too, no such factor holds.", "The remaining notes are on the crystal's structure and ground state.", "The crystal's relaxation began in space group P312 with 8 atoms in the primitive cell, and didn't keep that symmetry.", "Another structure of this formula, one built by analogy with a form of NiRhF₆, in space group P-1, lies 8 meV per atom below the crystal.", "The crystal has moments on Rh, which has no U, and in our tests on such compounds so narrow a gap in r²SCAN+U was typically a seventh of HSE06's.", "The ground state leaves out spin–orbit coupling, which is strong on Rh, and can change or remove the moments, and with them the order and any gap."]}, "run_times": {"this_property": ["r²SCAN+U single point, 23 runs (spin-polarised): from 13 s (16 atoms, 108 k-points) to 78 s (32 atoms, 60 k-points) on 16 vCPUs, summing to 15 min.", "UppASD, classical Heisenberg Monte Carlo temperature scan with the model's ground state (4 spins and 22 couplings per cell, supercells of some thousands of spins): 19 s on 16 vCPUs (Intel Xeon).", "Together these used 4.0 vCPU-hours."]}}